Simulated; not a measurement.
{"series": "The step along [1-10] between (110) terraces, on the (3 3 -2) faces of bcc crystals", "what_changes": "the crystal", "about": "These values are gathered from the members' own records, and the series may have further members that aren't given here. A pair of members is compared in the methods that have both. The methods disagree on it if two put it in opposite orders, each by more than any stated margin, and it's otherwise too close to tell if one is within that margin. Signs are counted likewise. A percentage is null where the mean size is within the margin. Agreement between methods doesn't show that they're right.", "quantities": [{"quantity": "the step's energy, in meV/Å", "methods_and_checks": ["Single points in VASP on PBEsol's structures, each stretched to the method's own bulk lattice, at 0 K and with no reconstruction. The slabs are about 18 Å thick, with 0.3 eV of smearing. The method missed our check against 13 measured step energies: r²SCAN+rVV10 was within 20% on Cu, Ag, Pt and Pb, but far off on TiN(111) and Nb(110). Its dipoles were 28% and 76% under two measured ones."], "members": [{"member": "Mo", "r²SCAN+rVV10": 179.3, "PBEsol": 173.8, "RPBE": 142.8, "LDA": 177.2}, {"member": "Ta", "r²SCAN+rVV10": 206.4, "PBEsol": 198.5, "RPBE": 171.3, "LDA": 201.3}, {"member": "W", "r²SCAN+rVV10": 241.7, "PBEsol": 231.0, "RPBE": 200.5, "LDA": 230.1}], "agreement": {"margin": 3.0, "all methods": {"on_each_member's_sign": {"agree": 3, "disagree": 0}, "on_each_pair's_order": {"agree": 3, "disagree": 0}}, "PBEsol against r²SCAN+rVV10": {"on_each_member's_sign": {"agree": 3, "disagree": 0}, "on_each_pair's_order": {"agree": 3, "disagree": 0}, "mean_difference": -8.03, "mean_absolute_difference_as_percent_of_the_mean_size": 3.8, "mean_absolute_difference_in_changes_between_members_as_percent_of_their_mean_size": 8.3}, "RPBE against r²SCAN+rVV10": {"on_each_member's_sign": {"agree": 3, "disagree": 0}, "on_each_pair's_order": {"agree": 3, "disagree": 0}, "mean_difference": -37.6, "mean_absolute_difference_as_percent_of_the_mean_size": 18.0, "mean_absolute_difference_in_changes_between_members_as_percent_of_their_mean_size": 9.8}, "LDA against r²SCAN+rVV10": {"on_each_member's_sign": {"agree": 3, "disagree": 0}, "on_each_pair's_order": {"agree": 3, "disagree": 0}, "mean_difference": -6.27, "mean_absolute_difference_as_percent_of_the_mean_size": 3.0, "mean_absolute_difference_in_changes_between_members_as_percent_of_their_mean_size": 15.2}}}, {"quantity": "the step's dipole, in debye for each period", "methods_and_checks": ["Single points in VASP on PBEsol's structures, each stretched to the method's own bulk lattice, at 0 K and with no reconstruction. The slabs are about 18 Å thick, with 0.3 eV of smearing. The method missed our check against 13 measured step energies: r²SCAN+rVV10 was within 20% on Cu, Ag, Pt and Pb, but far off on TiN(111) and Nb(110). Its dipoles were 28% and 76% under two measured ones."], "members": [{"member": "Mo", "r²SCAN+rVV10": 0.375, "PBEsol": 0.364, "RPBE": 0.357, "LDA": 0.356}, {"member": "Ta", "r²SCAN+rVV10": 0.626, "PBEsol": 0.547, "RPBE": 0.58, "LDA": 0.5}, {"member": "W", "r²SCAN+rVV10": 0.387, "PBEsol": 0.378, "RPBE": 0.376, "LDA": 0.365}], "agreement": {"margin": 0.02, "all methods": {"on_each_member's_sign": {"agree": 3, "disagree": 0}, "on_each_pair's_order": {"agree": 2, "disagree": 0, "too_close_to_tell": 1}}, "PBEsol against r²SCAN+rVV10": {"on_each_member's_sign": {"agree": 3, "disagree": 0}, "on_each_pair's_order": {"agree": 2, "disagree": 0, "too_close_to_tell": 1}, "mean_difference": -0.033, "mean_absolute_difference_as_percent_of_the_mean_size": 7.1, "mean_absolute_difference_in_changes_between_members_as_percent_of_their_mean_size": 27.9}, "RPBE against r²SCAN+rVV10": {"on_each_member's_sign": {"agree": 3, "disagree": 0}, "on_each_pair's_order": {"agree": 2, "disagree": 0, "too_close_to_tell": 1}, "mean_difference": -0.025, "mean_absolute_difference_as_percent_of_the_mean_size": 5.4, "mean_absolute_difference_in_changes_between_members_as_percent_of_their_mean_size": 13.9}, "LDA against r²SCAN+rVV10": {"on_each_member's_sign": {"agree": 3, "disagree": 0}, "on_each_pair's_order": {"agree": 2, "disagree": 0, "too_close_to_tell": 1}, "mean_difference": -0.0557, "mean_absolute_difference_as_percent_of_the_mean_size": 12.0, "mean_absolute_difference_in_changes_between_members_as_percent_of_their_mean_size": 42.6}}}]}